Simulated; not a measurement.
{"property": "binding of a point defect to a dislocation", "host": "GaN", "host_structure": "wurtzite", "dislocation": "threading mixed (a+c) dislocation", "burgers_vector": "1/3⟨11-23⟩, 6.08 Å long", "line": "[0001]", "glide_plane": "{1-100}", "form": "a bonding from a further search, split or spread over 8 Å", "defect": "P in place of N", "series": ["Substitutes for N, and its vacancy, at the threading mixed (a+c) dislocation in GaN, by defect", "P in place of N at the dislocations of GaN, by dislocation"], "definition": "The defect's energy in the perfect crystal less that at its best place found at the core, each over the same cell without it, so that a positive value means attraction. The defect is defined by the atoms added and removed, and may take any shape. The main value has the Fermi level at the middle of each method's own gap, and on each side the charge that HSE06 makes stable there, among those found. The cores' own bands keep their filling.", "cell": "A periodic cell of 672 atoms, 10.4 Å long along the line, has two straight dislocations of opposite sign. Each lies 17 Å from the nearest other, and the cell was strained to cancel its mean stress, except along the line. One dislocation takes the defect.", "method": "Plane-wave PAW DFT in our DFT code, at 0 K, with no vibrations or spin–orbit coupling. Every run has a cutoff of 330 eV (the middle of its fade, and below the program's default for many elements) and Gaussian smearing of 0.01 eV. r²SCAN relaxed the structures, at its own lattice. The values in HSE06 and a dielectric-dependent r²SCAN hybrid (18.4% exact exchange, which is 1/ε∞ in r²SCAN) are single points on those. Each supercell's energy follows our DFT code's search for lower electronic states, magnetic ones included. The reference is a perfect supercell of 672 atoms with the same length along the line. Forces are under 0.02 eV/Å, at the k-point (¼, ¼, ¼). Charged cells have Kumagai and Oba's correction, with r²SCAN's static permittivity (a mean of 9.9), and the two cells are aligned by the potential at the atoms farthest from the cores. A charge counts only where our own test finds its carriers bound to the defect, and not spread through the cell or along a core. A carrier that only a hybrid's own relaxation would trap is missed.", "search": "At the core the learned potential PET-MAD made 64 relaxations, from unlike sites and from random leaps. At each charge of the main search another learned potential relaxed 44 starts. DFT relaxed 24 structures: the lowest of those and some sites picked for their strain or bonding, and at other charges its own lowest and some with a bond opened. The perfect crystal was searched likewise, with 6 in DFT.", "known_errors": "This kind of calculation missed its small check against measurements. In Si, r²SCAN binds neutral O 44% and neutral B 90% more strongly than measured, and neutral Au 53% more weakly, though measurements average over sites. A weaker check of sites, mostly against images of nitride alloys, passed with 9 of 10: in eight cases in GaN, AlN and diamond (four from one experiment) r²SCAN puts the solute on the observed side of the core, as its size alone would, and in GaN it picks the dislocation that gathers more Al, but not the one that gathers more Mg. Binding energies in other hosts, and the charge levels, are unchecked. In 15 repeats, a cell with 1.8 times the atoms changed r²SCAN's binding by 0.025 eV (3%) on average, and by up to 0.08 eV (20%) for a charged dopant in GaAs. In 5, a longer line changed it by 0.016 eV (1%) on average. In 29 random cases, two searches from different seeds, one twice as wide and neither with exchanges of atoms, gave main values within 0.05 eV in 25. For a vacancy and an interstitial in SiC they differed by 0.6 and 0.7 eV (19 and 66%). In 6 cases the energy at some charge differed by over 0.1 eV, so the other charges and the levels are less sure. On 67 bindings in 14 semiconductors, r²SCAN in VASP differed by 0.024 eV (2%) on average, and at most by 0.18 eV (43%), for Cu in InP. That leaves out five in which VASP ended in another spin state, and those in which it gave no value. In 58 tests of r²SCAN, PBEsol and RPBE on small cells, these settings gave forces within 0.5% of those at 600 eV with the default cores.", "doubts": ["Some of these results are doubtful; see the notes after them."], "charge": {"at_the_core": 0, "in_the_perfect_crystal": 0}, "binding_energy_eV": {"r²SCAN": 3.04, "HSE06": 3.17, "dielectric-dependent r²SCAN hybrid": 3.34}, "by_charge": {"+2": {"r²SCAN at the core": "1 N at 1.82 Å, 0.0 μB", "r²SCAN in the perfect crystal": "1 N + 3 Ga at 1.92–2.24 Å, 0.0 μB, and metastable, as freeing carriers to a band gains 1.19 eV"}, "+1": {"r²SCAN at the core": "1 N at 1.84 Å, 1.0 μB", "r²SCAN in the perfect crystal": "4 Ga at 2.21–2.22 Å, 1.0 μB", "binding_eV": {"r²SCAN": 3.93, "HSE06": 4.44}}, "0": {"r²SCAN at the core": "1 N at 1.83 Å, 0.0 μB", "r²SCAN in the perfect crystal": "4 Ga at 2.20–2.21 Å, 0.0 μB", "binding_eV": {"r²SCAN": 3.04, "HSE06": 3.17}}, "−1": {"r²SCAN at the core": "4 Ga at 2.31–2.50 Å, 1.0 μB, but not stable while the clean core is neutral, so the core itself may hold these carriers", "r²SCAN in the perfect crystal": "not calculated"}, "−2": {"r²SCAN at the core": "4 Ga at 2.32–2.53 Å, 0.0 μB, but not stable while the clean core is neutral, so the core itself may hold these carriers", "r²SCAN in the perfect crystal": "leaves electrons in a band"}}, "charge_levels": {"about": "Transitions between the charges that count, in eV above the perfect crystal's valence edge, so with no shallow, hydrogen-like ones. HSE06 has only the charges that r²SCAN makes stable, or nearly so, in or near its gap, at the core or in the crystal. The core's are given only within the window in which the clean core stays neutral, as judged by the clean array's bands and by opening or forming a bond to trap two carriers, with like trials of one.", "r²SCAN": {"crystal's_gap": 2.37, "in_the_perfect_crystal": "none found", "at_the_core": {"+1/0": 0.87}}, "HSE06": {"crystal's_gap": 3.21, "in_the_perfect_crystal": {"+1/0": 0.04}, "at_the_core": {"+2/0": 1.4}}}, "by_place": {"about": "r²SCAN's binding at each unlike place that it relaxed, with the charge 0 there and in the perfect crystal.", "columns": ["x from the core's middle (Å)", "y", "the clean site's volume (% over the crystal's)", "nearest atoms", "binding (eV)"], "rows": [[-3.5, 15.9, "1 N at 1.83 Å", 3.04], [0.4, -3.7, 15.9, "4 Ga at 2.29–2.42 Å", 2.22], [-1.1, -3.1, 12.2, "4 Ga + 1 N at 2.29–2.85 Å"], [-0.1, 2.9, -0.3, "1 N at 1.79 Å", 0.21], [-9.2, 9.7, 0.0, "4 Ga at 2.20–2.21 Å", 0.03, "between the dislocations"], [-1.2, 5.1, -7.5, "4 Ga at 2.19–2.26 Å", -0.56]]}, "structures_in_r²SCAN": {"about": "Of the main states. Atoms are given in Å from the guest, with z along the line, and at the core y normal to {1-100}. The crystal's nearest neighbours are 1.95 Å apart. A Löwdin charge depends on its basis, and suits only a comparison of the two places.", "clean_core": {"period_ang": 5.18, "in_5.18_ang_of_line": {"rings_of_3_4_5_or_7_atoms": {"4": 2}, "atoms_without_their_four_usual_neighbours": {"Ga bonded to 3 N": 2, "N bonded to 3 Ga": 2}}, "shortest_and_longest_bonds_ang": {"Ga–N": [1.84, 2.31]}, "least_and_greatest_bond_angle_deg": [81, 143]}, "at_the_core": {"ang_from_the_core's_middle": 3.6, "side": "away from the extra half-plane (stretched)", "clean_site's_Voronoi_volume_percent_over_the_crystal's": 15.9, "clean_site's_neighbours": {"Ga": 4}, "electron's_potential_energy_at_the_clean_site_over_the_far_atoms'_eV": -0.11, "ang_off_its_site": 0.72, "host_atoms_that_moved_over_0.3_bonds": 4, "Lowdin_charge_e": 0.24, "moment_added_to_the_cell_muB": 0.0, "atoms": ["P 0.00 0.00 0.00", "N 1.38 0.53 -1.08", "Ga 1.54 0.58 1.74", "Ga -0.45 -2.34 0.80", "Ga -2.49 0.62 0.11", "Ga 1.73 2.41 -0.49", "Ga 2.97 -0.57 -0.87", "N -2.45 0.46 2.05", "N 3.03 -0.52 1.08", "Ga -0.85 -0.28 -3.15", "N 1.77 2.46 1.44", "N -0.60 -2.31 -2.52", "Ga 1.35 0.52 -3.16"]}, "in_the_perfect_crystal": {"nearest_atoms": "4 Ga at 2.20–2.21 Å", "ang_off_its_site": 0.02, "host_atoms_that_moved_over_0.3_bonds": 0, "Lowdin_charge_e": -0.21, "moment_added_to_the_cell_muB": 0.0, "relaxation_volume_from_the_cell's_pressure_ang3": 14.3, "atoms": ["P 0.00 0.00 0.00", "Ga 0.00 -2.08 0.74", "Ga -1.80 1.04 0.74", "Ga 1.80 1.04 0.74", "Ga 0.00 0.00 -2.21", "Ga 0.00 0.00 3.20", "N 1.63 0.94 -2.66", "N 0.00 -1.89 -2.66", "N -1.63 0.94 -2.66", "N -1.64 2.83 0.02", "N 3.27 0.01 0.02", "N 1.63 -2.84 0.02", "N -3.27 0.01 0.02", "N 1.64 2.83 0.02", "N -1.63 -2.84 0.02", "N 1.64 0.95 2.67", "N 0.00 -1.89 2.67", "N -1.64 0.95 2.67"]}}, "notes_on_the_results": {"doubts": ["Atoms over two bonds from the defect moved by up to 0.7 Å, so the core has shifted or been rebuilt, and the value holds for one defect in each 10 Å of line."]}, "run_times": ["r²SCAN relaxation of the host alone in the dipole's cell, with a search for lower electronic states, in our DFT code (672 atoms): 1,044 s on 32 vCPUs (AMD EPYC).", "a search of a defect's sites and shapes, with the learned potential PET-MAD, 2 runs (672 atoms): 434 to 646 s each on 16 vCPUs (AMD EPYC).", "r²SCAN relaxation of the defect in the dipole's cell, with a search for lower electronic states, in our DFT code, 21 runs (672 atoms): 945 to 4,662 s each on 32 vCPUs (AMD EPYC, Intel Xeon).", "relaxations with a learned potential, and not DFT, 9 runs (672 atoms): 4 to 21 s each on one shared H100.", "r²SCAN relaxation of the defect in the dipole's cell, with a search for lower electronic states, in our DFT code, 3 runs (672 atoms): 50 to 145 s each on one H100.", "r²SCAN relaxation of the host after the guest has left, in the dipole's cell, with a search for lower electronic states, in our DFT code, 6 runs (672 atoms): 806 to 1,260 s each on 32 vCPUs (AMD EPYC).", "r²SCAN relaxation of the host after the guest has left, in the dipole's cell, with a search for lower electronic states, in our DFT code, 2 runs (672 atoms): 49 to 57 s each on one H100.", "HSE06 single point of the defect in the dipole's cell, with a search for lower electronic states, in our DFT code, 4 runs (672 atoms): 83 to 121 s each on one H100.", "HSE06 single point of the host alone in the dipole's cell, with a search for lower electronic states, in our DFT code (672 atoms): 86 s on one H100.", "r²SCAN relaxation of carriers that the clean core traps, in the dipole's cell, with a search for lower electronic states, in our DFT code, 10 runs (672 atoms): 954 to 6,471 s each on 32 vCPUs (AMD EPYC, Intel Xeon).", "HSE06 single point of carriers that the clean core traps, in the dipole's cell, with a search for lower electronic states, in our DFT code, which lacked memory, which ended unfinished: 1,293 s on 60 vCPUs (Intel Xeon).", "HSE06 single point of carriers that the clean core traps, in the dipole's cell, with a search for lower electronic states, in our DFT code (672 atoms): 4,823 s on 32 vCPUs (Intel Xeon).", "dielectric-dependent r²SCAN hybrid single point of the defect in the dipole's cell, with a search for lower electronic states, in our DFT code (672 atoms): 113 s on one H100.", "dielectric-dependent r²SCAN hybrid single point of the host alone in the dipole's cell, with a search for lower electronic states, in our DFT code (672 atoms): 103 s on one H200.", "r²SCAN relaxation of the host alone in the perfect supercell, with a search for lower electronic states, in our DFT code (672 atoms): 531 s on 32 vCPUs (AMD EPYC).", "r²SCAN relaxation of the defect in the perfect supercell, with a search for lower electronic states, in our DFT code, 6 runs (672 atoms): 979 to 5,141 s each on 32 vCPUs (AMD EPYC, Intel Xeon).", "HSE06 single point of the defect in the perfect supercell, with a search for lower electronic states, in our DFT code, 2 runs (672 atoms): 87 to 136 s each on one H100.", "HSE06 single point of the host alone in the perfect supercell, with a search for lower electronic states, in our DFT code (672 atoms): 81 s on one H100.", "dielectric-dependent r²SCAN hybrid single point of the defect in the perfect supercell, with a search for lower electronic states, in our DFT code (672 atoms): 114 s on one H100.", "dielectric-dependent r²SCAN hybrid single point of the host alone in the perfect supercell, with a search for lower electronic states, in our DFT code (672 atoms): 99 s on one H200."]}